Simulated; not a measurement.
{"formula": "PuTaO6", "space_group": "C2/m", "property": "orbital make-up of the electronic states", "method": {"name": "r²SCAN+U (U = 1 eV on Pu), with Löwdin's projections of the states", "program": "dft", "known_error": "We haven't tested it with a U on an f shell, and without a U another choice of orbitals often changes a share by 10 to 60% of itself, and typically moves a centre by 0.1 eV, or by 0.3 for an early metal's d and 0.7 for a metal's p."}, "notes": ["The DFT code projects the states on free atoms' orbitals, made orthogonal by Löwdin's method, and our own script averages over energy, so counts and shares are approximate.", "A shell's centre is the mean energy of the middle 80% of its filled states, over all its element's atoms, and its marks are the means around their 10% and 90% points. Its count includes its share of the bonds, so a formally empty shell has one too.", "What a shell has below the lowest energy that is counted, as in the 2s bands of N, O and F, is left out, so its count can be short.", "Energies are from the valence-band top, and states are counted down to −12 eV. A shell may have gaps between its marks, so its centre is a mean and needn't be a level. Weight in a distant band can pull a mark far out, and the centre too.", "The U lowers the filled states of the shell that it acts on and raises the empty ones, so these figures depend on its size.", "In reality the 5f states of Pu are much changed by spin–orbit coupling and by correlation, which are left out, so their figures are only a rough guide.", "The shares of the highest filled and the lowest empty state are means over any states that are degenerate with them. Those within 0.3 eV can differ, since a flatter band nearby can outweigh that state.", "The rest of the states lies in shells that aren't named, such as most elements' outer s, or in no orbital, as between the atoms. Most metals' empty p shells aren't projected on, so their neighbours' counts and shares take in part of that weight.", "The d shell of Pu is wide enough to take in part of the neighbours' states, so its weight in the filled states can be too high.", "These states are calculated without spin–orbit coupling, which would split Ta 5d.", "The remaining notes are on the crystal's structure and ground state.", "With spin–orbit coupling a gap in r²SCAN+U is usually too narrow, so it needn't be nearer the real one than the gap without.", "r²SCAN+U can choose the wrong magnetic order, or give one to a crystal that really has none."], "caution": "The crystal's structure or ground state is in some doubt; see the notes after the results.", "structure": {"cell": {"a": 9.421, "b": 5.594, "c": 5.432, "beta": 125.3}, "sites": [["Pu", "2a", 0, 0, 0], ["Ta", "2d", 0, 0.5, 0.5], ["O", "4i", 0.2511, 0, 0.3405], ["O", "8j", 0.0451, 0.2515, 0.7935]], "relaxed_in": "r²SCAN+U (U = 1 eV on Pu)", "starting_structure": "a calculated one from the Alexandria database"}, "values": {"filled_shells": {"Pu 6d": {"electrons_per_atom": 1.5, "centre_eV": -3.3, "lower_mark_eV": -4.9, "upper_mark_eV": -2.0}, "Pu 5f": {"electrons_per_atom": 4.6, "centre_eV": -2.11, "lower_mark_eV": -3.7, "upper_mark_eV": -1.1}, "Ta 5d": {"electrons_per_atom": 2.2, "centre_eV": -3.56, "lower_mark_eV": -5.1, "upper_mark_eV": -1.7}, "O 2p": {"electrons_per_atom": 4.5, "centre_eV": -2.25, "lower_mark_eV": -4.4, "upper_mark_eV": -0.4}}, "shares_within_0.3_eV_of_the_valence_band_top_percent": {"O 2p": 94, "Pu 5f": 3, "the rest": 3}, "shares_within_0.3_eV_of_the_conduction_band_bottom_percent": {"Pu 5f": 75, "O 2p": 15, "Ta 5d": 7, "the rest": 2}, "shares_of_the_highest_filled_state_percent": {"O 2p": 98, "the rest": 2}, "shares_of_the_lowest_empty_state_percent": {"Pu 5f": 80, "Ta 5d": 12, "O 2p": 6, "the rest": 1}}, "ground_state": {"method": "r²SCAN+U", "program": "dft", "energy_above_hull_meV_per_atom": 255, "magnetic_order": "antiferromagnetic"}, "notes_on_the_results": {"notes": ["The remaining notes are on the crystal's structure and ground state.", "The ground state's moments on plutonium are the spins alone, without the orbital moments that spin–orbit coupling brings. The real moments on plutonium, and their order, may be quite different, or they may vanish.", "The electrons with a U may settle in several states, and this is the lowest that a search found in this cell."]}, "run_times": {"this_property": ["r²SCAN+U single point with density of states (16 atoms, 108 k-points, 1,008-point k-mesh for the density of states, spin-polarised): 52 s on 16 vCPUs (Intel Xeon)."]}}